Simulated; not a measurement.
{"formula": "YPuS3", "space_group": "Pnma", "property": "refractive index and optical absorption", "method": {"name": "r²SCAN by independent particles, moved to HSE06's gap, without excitons, local fields, phonons or spin–orbit coupling", "program": "dft", "known_error": "In our test on PbTe, whose gap spin–orbit coupling nearly closes, this method falsely made it a solar cell of 28% efficiency."}, "notes": ["Spin–orbit coupling, which is left out, splits a partly filled f shell, and may change the gap and this spectrum markedly.", "The onsets share the error of HSE06's gap. We have no test on such magnets, and in our tests on four magnetic dioxides of actinides HSE06 missed the measured gap by 0.3 eV on average.", "The remaining notes are on the crystal's structure and ground state.", "A partly filled 5f shell has several states in r²SCAN, and a calculation can end in one that is up to 0.1 eV per atom above the lowest, with another gap and another ranking of the magnetic orders.", "r²SCAN puts the filled 5f levels of plutonium too high and the empty ones too low, so the real gap may be much wider than r²SCAN's.", "The ground state's two gaps alone don't show whether spin–orbit coupling has inverted the bands.", "With spin–orbit coupling a gap in r²SCAN is usually too narrow, unless the bands are inverted, so it needn't be nearer the real one than the gap without.", "r²SCAN can choose the wrong magnetic order, or give one to a crystal that really has none."], "caution": "Some of these results are doubtful; see the notes after them.", "values": {"refractive_index_at_long_wavelengths": 2.86, "electronic_permittivity": 8.17, "refractive_index_at_589_nm": 2.59, "refractive_index_at_589_nm_by_polarisation": {"along a": 2.31, "along b": 2.68, "along c": 2.8}, "birefringence_at_long_wavelengths": 0.117, "birefringence_at_589_nm": 0.49, "abbe_number": null, "onset_of_direct_absorption_at_1_per_μm_eV": 1.23, "onset_above_band_gap_eV": 0.12, "onset_of_direct_absorption_at_10_per_μm_eV": 1.59, "direct_absorption_at_589_nm_per_μm": 6.9, "efficiency_of_an_ideal_solar_cell_0.5_μm_thick_by_direct_absorption_percent": 28.1}, "structure": {"cell": {"a": 7.425, "b": 3.962, "c": 15.118}, "sites": [["Y", "4c", 0.2366, 0.25, 0.0407], ["Pu", "4c", 0.3669, 0.25, 0.7904], ["S", "4c", 0.1243, 0.25, 0.4331], ["S", "4c", 0.35, 0.25, 0.2185], ["S", "4c", 0.4862, 0.25, 0.6055]], "relaxed_in": "r²SCAN", "starting_structure": "a calculated one from the Alexandria database"}, "ground_state": {"method": "r²SCAN", "program": "dft", "energy_above_hull_meV_per_atom": 2, "magnetic_order": "ferromagnetic", "kind_of_order_is_decided_in_this_method": false}, "notes_on_the_results": {"notes": ["Spin–orbit coupling takes much of r²SCAN's gap, so this spectrum, which lacks it, may be far from the real one.", "Every transition is moved up by 0.92 eV, which makes the least direct gap 1.21 eV, as in HSE06. The band gap in HSE06 is 1.11 eV, and without phonons nothing is absorbed between the two.", "The transition across r²SCAN's least direct gap, at Γ, is weak: its Kane energy 2|p|²/m is 0.26 eV, as a mean over polarisations (0.00 along a, 0.00 along b and 0.79 along c). The first transition at that point whose mean Kane energy is 1 eV or more lies 2.07 eV higher.", "Some polarisation reaches 1 per μm at 1.21 eV, and at 1.46 eV all of them do, a spread of 0.25 eV. By axis, it is first reached at 1.46 eV along a, 1.40 eV along b and 1.21 eV along c.", "Up to 8 eV, the mean ε₂, smoothed by 0.1 eV, has peaks of 5.7 at 1.7 eV and 9.6 at 7.0 eV.", "Light of 589 nm lies above the direct gap, so the index there is the real part of a complex one, which we haven't tested and which can change fast with the wavelength. The mean index rises by 0.3603 from 656 to 486 nm, for an Abbe number of 4.4, which doesn't count, since the crystal absorbs at or near those wavelengths.", "Sunlight (AM1.5G) offers 44.1 mA/cm² above the band gap of 1.11 eV, of which a film 500 nm thick on a mirror, with no reflection at its front, absorbs 37.7 by direct transitions. With only the radiative loss of a perfect absorber with that gap, a film's efficiency would be 28.1%. That is as uncertain as the absorption near the edge.", "The shift exceeds the gap that it corrects, so the strength of the absorption near the edge is uncertain. Where that absorption is strong, the index is uncertain too, even at long wavelengths. In a magnet one shift for all transitions is crude, and those within an ion's own shell, which colour many such crystals, are missing. With Pu, spin–orbit coupling could lower the edge by anything from almost nothing to about 1.2 eV, and no value from this spectrum is corrected for that. If p, d or f levels of Pu form a band edge, spin–orbit coupling mixes them, which can brighten a weak or forbidden transition, though not one that parity forbids, and can shrink the spread between polarisations. r²SCAN misplaces the f levels of Pu, so the transitions from or to them are unreliable.", "The remaining notes are on the crystal's structure and ground state.", "The ground state's moments on plutonium are the spins alone, without the orbital moments that spin–orbit coupling brings. The real moments on plutonium, and their order, may be quite different, or they may vanish.", "The magnetic order is undecided, since the lowest states are too close to rank with confidence.", "The gap depends on the order: in r²SCAN and on the same k-points, another state, with opposed spins and no net moment, has a gap that is 0.13 eV wider."]}, "run_times": {"this_property": ["HSE06 single point with band energies (20 atoms, 24 k-points, bands at 6 k-points, spin-polarised): 30 min on 16 vCPUs (Intel Xeon).", "HSE06 single point with band energies (20 atoms, 24 k-points, bands at 6 k-points, spin-polarised): 4.3 min on 32 vCPUs (AMD EPYC).", "PBEsol+U single point, 2 runs (20 atoms, 6 k-points, spin-polarised): 11 to 22 s each on 4 vCPUs (AMD EPYC).", "PBEsol+U search for the lowest filling of the orbitals (20 atoms, 6 k-points, spin-polarised, light settings): 74 s on 4 vCPUs (AMD EPYC).", "r²SCAN single point with independent-particle optics, 2 runs (20 atoms, 100 k-points, spin-polarised): 1.9 min (1 k-point for the optics, 93 empty bands) and 20 min (152 empty bands, k·p interpolation between the k-points) on 16 vCPUs (Intel Xeon).", "Together these used 16 vCPU-hours."]}}